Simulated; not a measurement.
{"formula": "TaV2Se6", "space_group": "C2/m", "property": "one free layer's structure and bands, and the energy to peel it off the crystal", "method": {"name": "r²SCAN+rVV10", "program": "dft", "known_error": "Layers with moments or a Hubbard U are all but untested against measurement, and in our tests of r²SCAN+rVV10 on others its exfoliation energies lay within the wide scatter of measurements for three crystals and 35% under the one measurement for a fourth, and of gapless layers only graphene has been compared, whose work function it put 0.3 eV too low."}, "notes": ["The layer is polar, so its work functions are for its lower face and then its upper one, by the heights in its structure.", "The layer's values leave out spin–orbit coupling.", "The free layer keeps the order of spins that it has within the crystal, and no other was tried.", "r²SCAN can give a metal moments that the real one lacks, so the layer's may be false, and so may the bands that it has with them.", "The crystal's spins or orbitals distort it. The bulk structure given here averages that out, but the layer keeps it, and its strain and contacts are counted from the distorted crystal.", "The shortest contact between the crystal's layers is Se–Se.", "The layer was relaxed with about 14 Å of vacuum between its images, keeping its symmetry, and wasn't tested for distortions or unstable vibrations. Its cell is converged to about 0.3% by its stress, with any steps made between relaxations in fixed cells.", "The space group and the ground state are the bulk crystal's, as are the sizes of the errors in the later notes, though their warnings about the method hold for the layer too.", "The remaining notes are on the crystal's structure and ground state.", "Without a U, r²SCAN+rVV10 can turn an insulating sulfide or selenide with moments into a metal, as r²SCAN did GaV₄S₈ in our tests, though most such metals had no gap in HSE06 either.", "r²SCAN+rVV10 can give a metal moments that are too large, or that the real one lacks, and can choose the wrong order."], "caution": "Some of these results are doubtful; see the notes after them.", "values": {"exfoliation_energy_meV_per_Å2": 20.5, "exfoliation_energy_meV_per_atom": 72, "exfoliation_energy_from_a_better_stacking_meV_per_Å2": 22.4, "layer_band_gap_eV": 0.0, "layer_states_at_fermi_level_per_eV_per_atom": 0.18, "layer_band_overlap_eV": 0.33, "layer_gap_of_one_spin_eV": 0.15, "layer_work_function_eV": [5.36, 5.4], "layer_step_in_vacuum_level_eV": 0.04, "layer_magnetic_order": "ferromagnetic", "layer_net_moment_μB_per_formula_unit": 2.99, "layer_thickness_between_outermost_nuclei_Å": 3.13, "layer_strain_when_freed_percent": 0.0, "layer_spacing_in_the_crystal_Å": 6.32, "shortest_contact_between_layers_Å": 3.71}, "structure": {"free_layer": {"layer_group_in_its_standard_setting": "cm11", "cell": {"a": 3.497, "b": 9.148, "gamma": 101.02}, "columns": ["element", "x", "y", "height_Å", "moment_within_its_sphere_μB"], "atoms": [["Ta", 0.997, 0.9939, -0.034, 0.1], ["V", 0.3256, 0.6512, -0.029, 1.52], ["V", 0.6734, 0.3468, 0.038, 1.41], ["Se", 0.2215, 0.4431, -1.565, -0.12], ["Se", 0.5591, 0.1182, -1.564, -0.05], ["Se", 0.8854, 0.7709, -1.556, -0.07], ["Se", 0.1132, 0.2264, 1.51, -0.08], ["Se", 0.4412, 0.8824, 1.56, -0.05], ["Se", 0.779, 0.558, 1.565, -0.12]], "relaxed_in": "r²SCAN+rVV10"}, "bulk_crystal": {"cell": {"a": 16.073, "b": 3.497, "c": 7.488, "beta": 109.42}, "sites": [["Ta", "2a", 0, 0, 0], ["V", "4i", 0.3251, 0, 0.6557], ["Se", "4i", 0.1682, 0, 0.0932], ["Se", "4i", 0.166, 0, 0.5792], ["Se", "4i", 0.4964, 0, 0.7459]], "relaxed_in": "r²SCAN+rVV10", "starting_structure": "a calculated one from the Alexandria database"}}, "ground_state": {"method": "r²SCAN+rVV10", "program": "dft", "energy_above_hull_meV_per_atom": 16, "magnetic_order": "ferromagnetic", "kind_of_order_is_decided_in_this_method": false}, "notes_on_the_results": {"notes": ["By an estimate from runs of rigid layers, the crystal would gain 1.9 meV/Å² by sliding its layers to another stacking.", "The layer's bands overlap only slightly, and the method makes gaps too narrow, so the real layer may have one.", "The layer is a half-metal, whose Fermi level lies in the gap of one spin.", "The remaining notes are on the crystal's structure and ground state.", "The magnetic order is undecided, since the lowest states are too close to rank with confidence.", "A distortion to a lower symmetry shifts atoms by up to 0.06 Å, which is averaged out in the structure that is given."]}, "run_times": {"this_property": ["r²SCAN+rVV10 single point, 18 runs (spin-polarised): from 32 s (9 atoms, 96 k-points, cell with vacuum) to 6.0 min (36 atoms, 288 k-points) on 16 vCPUs (AMD EPYC), summing to 80 min.", "r²SCAN+rVV10 relaxation in a fixed cell, 4 runs (9 atoms, 96 k-points, spin-polarised, cell with vacuum): from 38 s (4 steps) to 59 s (6 steps) on 16 vCPUs (AMD EPYC), summing to 3.5 min.", "r²SCAN+rVV10 single point with band energies, 4 runs (9 atoms, 96 k-points, spin-polarised, cell with vacuum): from 36 s (bands at 20 k-points) to 68 s (bands at 114 k-points) on 16 vCPUs (AMD EPYC), summing to 3.5 min.", "Together these used 23 vCPU-hours."]}}